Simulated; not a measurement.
{"formula": "Ba4Ga2O7", "space_group": "P2_1/c", "property": "point defect", "of": {"defect": "interstitial Ba"}, "method": {"name": "HSE06 supercell at one k-point, with the atoms held where r²SCAN left them after a search in PBEsol, and corrected for its size", "program": "VASP 6.6.1, with our DFT code for the band gap and the permittivities, and pydefect 0.10.1 for the correction", "known_error": "This sort of defect wasn't checked systematically, but donors' levels deeper than 0.1 eV were 0.3 eV from measured ones on average, and anion vacancies' 0.5 eV."}, "notes": ["Charges from +2 to 0 were calculated, in a supercell of 156 atoms whose images lie 12.9 Å apart. There, at one mean-value k-point, away from Γ, VASP relaxed seven defect structures with PBEsol, and then, with r²SCAN, the best at each charge that the defect held. A relaxation stops, often at its first step in the second functional, once it is predicted to gain under 4 meV more in the first or 8 meV in the second, and that gain is counted. One that runs out of steps may have up to 50 meV left. The size correction (after Kumagai and Oba) uses a static permittivity taken as 22 to 23 by axis. In our DFT code's perturbation theory with r²SCAN a polar vibration is too near zero in frequency to fix the permittivity, and that vibration is taken as real and very soft.", "Only its likeliest places were calculated, so a lower one may have been missed. Only the nearest neighbours are listed, so longer bonds may be left out.", "The remaining notes are on the crystal's structure and ground state.", "The gap in r²SCAN is typically 20 to 30% too narrow, by our tests."], "caution": "Some of these results are doubtful; see the notes after them.", "structure": {"cell": {"a": 17.72, "b": 10.683, "c": 7.293, "beta": 98.77}, "sites": [["Ba", "4e", 0.0773, 0.0841, 0.6754], ["Ba", "4e", 0.0964, 0.7144, 0.5066], ["Ba", "4e", 0.2452, 0.2142, 0.9566], ["Ba", "4e", 0.2503, 0.5452, 0.7945], ["Ba", "4e", 0.4043, 0.7365, 0.5486], ["Ba", "4e", 0.4194, 0.1044, 0.6696], ["Ga", "4e", 0.0661, 0.0737, 0.2036], ["Ga", "4e", 0.2652, 0.5599, 0.299], ["Ga", "4e", 0.4106, 0.071, 0.187], ["O", "2a", 0, 0, 0], ["O", "4e", 0.0064, 0.6559, 0.1816], ["O", "4e", 0.1001, 0.5682, 0.8381], ["O", "4e", 0.1418, 0.1848, 0.1793], ["O", "4e", 0.1827, 0.5344, 0.4186], ["O", "4e", 0.2609, 0.0613, 0.6176], ["O", "4e", 0.2842, 0.7196, 0.2319], ["O", "4e", 0.3445, 0.1773, 0.2837], ["O", "4e", 0.3524, 0.0023, 0.9682], ["O", "4e", 0.4254, 0.5638, 0.8481], ["O", "4e", 0.4946, 0.1603, 0.1497]], "relaxed_in": "r²SCAN", "starting_structure": "a measured one from the Crystallography Open Database"}, "values": {"host_band_gap_eV": 5.04, "stable_charges": [2, 0], "further_charges_may_be_stable": true, "transition_levels": [{"charges": "+2/0", "above_valence_band_eV": 4.02, "below_conduction_band_eV": 1.02}]}, "ground_state": {"method": "r²SCAN", "program": "our DFT code", "energy_above_hull_meV_per_atom": 0, "magnetic_order": "none"}, "notes_on_the_results": {"notes": ["VASP then ran HSE06 on four of the defect's structures and on the perfect cell, with the atoms held. Those are the states that were stable in r²SCAN or might become so, and the hybrid hasn't tested any other charge. The valence-band top is the perfect cell's highest level, moved by r²SCAN's step from its k-point to the true top, and the gap of 5.0 eV is HSE06's by our DFT code.", "As the Fermi level rises through the gap, the defect's charge goes from +2 to 0. (+2/0) lies 4.02 eV above the valence-band top and 1.02 eV below the conduction-band bottom. It takes more than one electron at once (negative U), and there the charge +1 lies 0.26 eV higher. No negative state was found to be stable in the gap.", "Counting from the valence-band top, the study from r²SCAN's energies, in the same gap, has (+2/0) at 4.00 eV.", "At a charge of +2, it has 5 O at 2.48 to 2.75 Å, 1 Ga at 2.90 Å and 1 Ba at 2.99 Å, and one Ba atom has moved 1.4 Å away from it. At a charge of 0, it has 6 O at 2.39 to 2.88 Å, and one Ba atom has moved 1.6 Å away from it.", "No run was made at a negative charge, since the search stops where PBEsol shows no level of the defect's own for more electrons, so such a state isn't ruled out.", "HSE06 often makes so wide a gap too narrow, by a few tenths of an eV or, in the widest, by over 2 eV, so levels may lie further from one edge or both than is given, and one just inside the true gap may be missed."]}, "run_times": {"this_property": ["Our DFT code, r²SCAN single point (78 atoms, 12 k-points): 63 s on 4 vCPUs (Intel Xeon 6975P-C).", "Our DFT code, HSE06 single point with band energies (78 atoms, 4 k-points, bands at 1 k-point): 11 min on 32 vCPUs (AMD EPYC).", "Our DFT code, r²SCAN single point with band energies (78 atoms, 16 k-points, bands at 4 k-points): 1.9 min on 16 vCPUs (Intel Xeon).", "Our DFT code, r²SCAN DFPT Γ-point phonons, permittivity and Born charges with their ground state (78 atoms, 12 k-points, further k-points of its own for the field's response): 18 min on 16 vCPUs (AMD EPYC).", "pydefect, finite-size charge corrections, 18 runs: 2 to 4 s each on 4 vCPUs, summing to 57 s.", "Its runs, timed or not, include those on the perfect crystal, and the semilocal search for the defect's structures."]}}